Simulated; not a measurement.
{"formula": "SrCuScTe2S", "space_group": "Cmcm", "property": "surface energy and band edges", "of": {"face": "(0 1 1)", "termination": "Cu, with Te at 0.58 Å beneath it as cut"}, "method": {"name": "r²SCAN on a slab, with HSE06 for the band edges that are marked so", "program": "dft", "known_error": "In our tests on ten faces, ionisation energies were on average 0.4 eV off in HSE06 and 0.8 in r²SCAN, and up to 1.1 and 1.7 too low (MgO), and seven faces' affinities 0.3 and 0.4 eV off on average, and up to 0.9 and 1.2; the surface energy is untested."}, "notes": ["The band edges are the crystal's own, and leave out the face's states in the gap.", "The cut isn't flat, but goes round some atoms.", "The cut breaks 8.3 Sr–Te (3.38 to 3.44 Å), 2.8 Cu–Te (2.61 Å) and 2.8 Sc–S (2.71 Å) bonds per nm², besides 5.6 Cu–Sc (3.30 Å) contacts, for the two new faces together.", "The slab is bare and stoichiometric. A learned potential (PET-OMat) chose its cut and starting positions, from which r²SCAN relaxed it, with its middle held. A reconstruction may have been missed.", "The values leave out spin–orbit coupling.", "The remaining notes are on the crystal's structure and ground state.", "r²SCAN puts Cu's and Ag's filled d levels too high, so such a compound's gap is typically 0.6 to 1.1 eV too narrow, and can close."], "values": {"surface_energy_J_per_m2": 0.34, "ionisation_energy_eV": 4.97, "electron_affinity_eV": 4.4, "ionisation_energy_hse06_eV": 5.32, "electron_affinity_hse06_eV": 4.26, "gap_at_face_eV": 0.25, "filled_surface_states_above_valence_top_eV": 0.31, "tensile_surface_stress_averaged_over_directions_N_per_m": 0.8, "outer_atoms_move_out_from_slab_middle_A": {"Cu": -0.52}}, "structure": {"cell": {"a": 4.111, "b": 14.204, "c": 10.253}, "sites": [["Sr", "4c", 0, 0.2769, 0.25], ["Cu", "4c", 0, 0.5184, 0.25], ["Sc", "4a", 0, 0, 0], ["Te", "8f", 0, 0.3602, 0.5586], ["S", "4c", 0, 0.9373, 0.25]], "relaxed_in": "r²SCAN", "starting_structure": "a calculated one from the Open Quantum Materials Database", "slab": {"atoms": 60, "thickness_A": 20.8, "surface_cell": {"a": 4.11, "b": 17.52, "gamma": 90.0}}}, "ground_state": {"method": "r²SCAN", "program": "dft", "energy_above_hull_meV_per_atom": 45, "magnetic_order": "none"}, "run_times": {"this_property": ["The learned potential PET-OMat, first guess at the structure, which DFT may not use (12 atoms): 8 s on 4 vCPUs (Intel Xeon).", "The learned potential PET-OMat, screening and relaxations of candidate slabs, 3 runs (at most 128 atoms): from 33 s (1 face) to 5.0 min (13 faces) on 16 vCPUs, summing to 6.9 min.", "r²SCAN relaxation in a fixed cell, 6 runs (cell with vacuum): from 48 s (36 atoms, 12 k-points, 6 steps) to 2.6 min (60 atoms, 12 k-points, 5 steps) on 16 vCPUs (Intel Xeon), summing to 10 min.", "r²SCAN single point, 8 runs (cell with vacuum): from 17 s (48 atoms, 4 k-points) to 2.7 min (72 atoms, 14 k-points) on 16 vCPUs (Intel Xeon), summing to 7.7 min.", "r²SCAN single point, 4 runs: from 27 s (12 atoms, 99 k-points) to 61 s (36 atoms, 4 k-points, cell with vacuum) on 4 vCPUs (Intel Xeon), summing to 2.9 min.", "r²SCAN single point with band energies, 3 runs (cell with vacuum): from 2.0 min (72 atoms, 9 k-points, bands at 12 k-points) to 9.2 min (72 atoms, 14 k-points, bands at 21 k-points) on 16 vCPUs (Intel Xeon), summing to 15 min.", "r²SCAN single point with band energies (12 atoms, 81 k-points, bands at 1 k-point): 15 s on 4 vCPUs (Intel Xeon).", "HSE06 single point with band energies (12 atoms, 81 k-points, bands at 3 k-points): 51 s on 16 vCPUs (Intel Xeon).", "HSE06 single point (12 atoms, 81 k-points): 2.6 min on 16 vCPUs (AMD EPYC).", "HSE06 single point, 3 runs (cell with vacuum): from 2.2 min (36 atoms, 4 k-points) to 5.2 min (48 atoms, 8 k-points) on 16 vCPUs (Intel Xeon), summing to 11 min.", "Together these used 15 vCPU-hours.", "These runs were for 3 cuts of its faces together."]}}